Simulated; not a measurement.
{"formula": "Ti3C2S", "space_group": "P6_3/mmc", "property": "electric field gradients and quadrupole couplings", "method": {"name": "r²SCAN", "program": "dft", "known_error": "In our tests on 74 crystals, 83 quadrupole couplings of various elements lay typically 10% from the measured ones, and within 25% four times in five, though small ones can be far off."}, "notes": ["The gradients are for atoms at rest. Vzz is the tensor's principal value of largest size. A coupling is the size of eQVzz/h, for the isotope's tabulated quadrupole moment Q (Stone, IAEA, INDC(NDS)-0833, 2021). A site's number counts its element's sites in the structure's order."], "caution": "Some of these results are doubtful; see the notes after them.", "values": {"sites": {"Ti1": {"Vzz_1e21_V_per_m2": 0.09, "asymmetry": 0.0, "Vzz_axis": "along c", "isotope": "49Ti", "quadrupole_coupling_size_MHz": 0.515, "highest_NQR_line_MHz": 0.11}, "Ti2": {"Vzz_1e21_V_per_m2": 1.22, "asymmetry": 0.0, "Vzz_axis": "along c", "isotope": "49Ti", "quadrupole_coupling_size_MHz": 7.29, "highest_NQR_line_MHz": 1.56}, "C": {"Vzz_1e21_V_per_m2": 0.57, "asymmetry": 0.0}, "S": {"Vzz_1e21_V_per_m2": 2.64, "asymmetry": 0.0, "isotope": "33S", "quadrupole_coupling_size_MHz": 4.43, "highest_NQR_line_MHz": 2.22}}}, "structure": {"cell": {"a": 3.165, "c": 16.159}, "sites": [["Ti", "2a", 0, 0, 0], ["Ti", "4f", "1/3", "2/3", 0.1433], ["C", "4f", "1/3", "2/3", 0.5781], ["S", "2b", 0, 0, 0.25]], "relaxed_in": "r²SCAN", "starting_structure": "a calculated one from the Open Quantum Materials Database"}, "ground_state": {"method": "r²SCAN", "program": "dft", "energy_above_hull_meV_per_atom": 0, "magnetic_order": "none"}, "notes_on_the_results": {"notes": ["At C and S, a coarser mesh of k-points may change the gradient by up to a quarter, or by 0.04 × 10²¹ V/m² where it is small."]}, "run_times": {"this_property": ["r²SCAN single point with electric field gradients (12 atoms, 1,600 k-points): 6 s on 16 vCPUs (AMD EPYC).", "r²SCAN single point with electric field gradients (12 atoms, 768 k-points): 9 s on 4 vCPUs (AMD EPYC).", "Together these used 2.2 vCPU-minutes."]}}